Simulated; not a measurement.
{"formula": "Pb2VO2F5", "space_group": "P-1", "property": "band gap under pressure", "method": {"name": "r²SCAN, from cells of slightly less and more volume with the shape and atoms relaxed, at 0 K", "program": "dft", "known_error": "In our tests of r²SCAN on nine mostly stiff crystals without moments, the gap's dE/d ln V was on average 1.0 eV from the measured one and its dE/dP 7 meV per GPa, though a soft crystal's error per GPa can be many times that."}, "notes": ["The slopes leave out spin–orbit coupling, which can change them.", "The remaining notes are on the crystal's structure and ground state.", "In our tests on thirteen oxides of pentavalent V, the gap in r²SCAN was from 13% narrower than the measured one to 30% wider, and more often wider."], "structure": {"cell": {"a": 5.738, "b": 7.319, "c": 8.232, "alpha": 100.53, "beta": 109.45, "gamma": 109.98}, "sites": [["Pb", "2i", 0.0133, 0.241, 0.3899], ["Pb", "2i", 0.2976, 0.7892, 0.2382], ["V", "2i", 0.3907, 0.3091, 0.0929], ["O", "2i", 0.0855, 0.2336, 0.0904], ["O", "2i", 0.4697, 0.8236, 0.8021], ["F", "2i", 0.1405, 0.5981, 0.4105], ["F", "2i", 0.2678, 0.015, 0.4959], ["F", "2i", 0.2715, 0.149, 0.851], ["F", "2i", 0.2863, 0.5225, 0.9563], ["F", "2i", 0.452, 0.4489, 0.703]], "relaxed_in": "r²SCAN", "starting_structure": "a measured one from the Crystallography Open Database"}, "values": {"gap_slope_with_pressure_meV_per_GPa": -55.5, "gap_slope_with_log_volume_eV": 3.0, "least_direct_gap_slope_with_log_volume_eV": 2.87, "hydrostatic_bulk_modulus_GPa": 54.1}, "ground_state": {"method": "r²SCAN", "program": "dft", "energy_above_hull_meV_per_atom": 0, "band_gap_eV": 2.8, "band_gap_with_spin_orbit_eV": 2.77, "magnetic_order": "none"}, "notes_on_the_results": {"notes": ["With 2% less and more volume (steps of 0.02 in ln V), and the shape and atoms relaxed, the pressure changes by +1.17 and −0.99 GPa, which is a bulk modulus of 54.1 GPa. Each 1% of volume changes a by 0.57%, b by 0.20% and c by 0.15%, and the angles too.", "The r²SCAN gap changes by −63 meV when squeezed and by +57 meV when stretched, so dE/d ln V is 3.00 eV and dE/dP is −55.5 meV per GPa.", "The least direct gap changes by −63 meV when squeezed and by +52 meV when stretched, so its dE/d ln V is 2.87 eV and its dE/dP is −53.1 meV per GPa."]}, "run_times": {"this_property": ["r²SCAN relaxation in a fixed cell, 11 runs (20 atoms, 168 k-points): from 17 s (1 step) to 70 s (7 steps) on 16 vCPUs (AMD EPYC), summing to 8.5 min.", "r²SCAN single point with band energies, 3 runs (20 atoms, 36 k-points, bands at 83 k-points): 9 to 13 s each on 16 vCPUs (AMD EPYC), summing to 33 s.", "Together these used 2.4 vCPU-hours."]}}